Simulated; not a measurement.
{"formula": "BaGa2GeSe6", "space_group": "P1", "property": "dielectric response", "method": {"name": "r²SCAN perturbation theory for the field, and r²SCAN+rVV10 finite displacements for the vibrations, at 0 K", "program": "dft", "known_error": "In our tests against measurements, in r²SCAN, electronic permittivities of main-group and closed-shell compounds were typically 4% too high (65 crystals), and static ones under 20 were 4% off (85, mostly measured at room temperature)."}, "notes": ["The indices and the reflectance, at normal incidence, hold well below the gap and above the vibrations, and the polarisability is by Clausius and Mossotti's relation. A single permittivity is a mean over directions, and the single index and the reflectance follow from the mean electronic permittivity. The principal indices are listed lowest first, and the birefringence is their spread.", "Tensors have x along a and y in the plane of a and b, and a Born tensor is that of the atom at its site's listed position, with a row for each direction of the field. An element's sites are numbered in the structure's order.", "The listed frequencies are harmonic, at Γ and transverse, with each degenerate set given once. Stability away from Γ wasn't calculated.", "The static permittivity is for a cell that keeps its shape, so it leaves out any part from a piezoelectric strain.", "The remaining notes are on the crystal's structure and ground state.", "The gap in r²SCAN+rVV10 is typically 20 to 30% too narrow, by our tests."], "structure": {"cell": {"a": 6.482, "b": 6.543, "c": 6.621, "alpha": 99.33, "beta": 102.23, "gamma": 99.08}, "sites": [["Ba", "1a", 0, 0, 0], ["Ga", "1a", 0.5412, 0.394, 0.8313], ["Ga", "1a", 0.806, 0.5329, 0.4162], ["Ge", "1a", 0.389, 0.8206, 0.5576], ["Se", "1a", 0.1259, 0.5893, 0.2783], ["Se", "1a", 0.2496, 0.1347, 0.5843], ["Se", "1a", 0.4455, 0.7372, 0.8956], ["Se", "1a", 0.5755, 0.2554, 0.1467], ["Se", "1a", 0.7219, 0.881, 0.4672], ["Se", "1a", 0.8866, 0.4474, 0.7573]], "relaxed_in": "r²SCAN+rVV10", "starting_structure": "a calculated one from the Materials Project"}, "values": {"static_permittivity": 13.7, "electronic_permittivity": 6.61, "ionic_permittivity": 7.11, "refractive_index": 2.57, "principal_refractive_indices": [2.527, 2.547, 2.637], "birefringence": 0.11, "reflectance_below_the_gap": 0.194, "electronic_polarisability_Å3_per_formula_unit": 41.3, "static_permittivity_tensor": [[13.9, 0.2, 0.2], [0.2, 14.2, 1.0], [0.2, 1.0, 13.1]], "electronic_permittivity_tensor": [[6.57, 0.08, 0.19], [0.08, 6.56, 0.21], [0.19, 0.21, 6.69]], "born_charges_e": [{"site": "Ba", "mean": 3.11, "tensor": [[3.09, 0.08, 0.14], [-0.02, 3.1, 0.16], [0.13, 0.05, 3.13]]}, {"site": "Ga1", "mean": 2.54, "tensor": [[2.41, -0.07, 0.12], [0.33, 2.82, 0.63], [-0.09, -0.62, 2.4]]}, {"site": "Ga2", "mean": 2.58, "tensor": [[2.49, -0.37, -0.63], [0.22, 2.35, -0.24], [0.45, 0.34, 2.88]]}, {"site": "Ge", "mean": 2.61, "tensor": [[2.87, 0.38, 0.58], [-0.55, 2.52, -0.34], [-0.23, 0.25, 2.45]]}, {"site": "Se1", "mean": -1.75, "tensor": [[-2.21, -0.45, -0.1], [-0.29, -1.72, -0.19], [-0.24, -0.4, -1.31]]}, {"site": "Se2", "mean": -1.77, "tensor": [[-1.37, -0.2, -0.49], [-0.05, -2.14, -0.51], [-0.23, -0.41, -1.8]]}, {"site": "Se3", "mean": -1.74, "tensor": [[-1.73, 0.37, -0.09], [0.48, -2.07, 0.33], [0, 0.26, -1.43]]}, {"site": "Se4", "mean": -1.93, "tensor": [[-1.7, -0.19, -0.14], [-0.39, -1.57, -0.27], [-0.35, -0.09, -2.53]]}, {"site": "Se5", "mean": -1.69, "tensor": [[-2.08, 0.41, 0.42], [0.29, -1.43, 0.04], [0.27, -0.03, -1.58]]}, {"site": "Se6", "mean": -1.95, "tensor": [[-1.76, 0.04, 0.19], [-0.02, -1.87, 0.37], [0.27, 0.65, -2.21]]}], "infrared_active_frequencies_cm-1": [48, 50, 57, 70, 76, 79, 84, 86, 88, 106, 112, 119, 121, 124, 132, 187, 197, 209, 223, 235, 250, 252, 262, 269, 273, 287, 293], "permittivity_that_each_adds": [1.34, 1.53, 1.25, 0.15, 0.06, 0.05, 0.13, 0.12, 0.16, 0.29, 0.25, 0.21, 0.06, 0.02, 0.02, 0.01, 0.03, 0.01, 0.27, 0.26, 0.08, 0.34, 0.13, 0.13, 0.03, 0.1, 0.07], "other_optical_frequencies_cm-1": [], "highest_polar_longitudinal_frequency_cm-1": 302}, "ground_state": {"method": "r²SCAN+rVV10", "program": "dft", "energy_above_hull_meV_per_atom": 0, "magnetic_order": "none"}, "notes_on_the_results": {"notes": ["Of the 7.11 that the ions add to the mean permittivity, 1.53 comes from the vibration at 50 cm⁻¹ (kinetic energy 79% Ba and 13% Se), 1.34 from that at 48 cm⁻¹ (78% Ba and 14% Se) and 1.25 from that at 57 cm⁻¹ (73% Ba and 16% Se). The polar vibrations' mean frequency, weighted by what each adds and taken over inverse squares, is 63 cm⁻¹.", "The lowest optical vibration's kinetic energy is 78% Ba and 14% Se, and the highest one's 58% Ge and 38% Se."]}, "run_times": {"this_property": ["r²SCAN+rVV10 finite-difference Γ-point phonons with their ground state (10 atoms, 60 k-points): 2.5 min on 16 vCPUs (AMD EPYC).", "r²SCAN DFPT permittivity and Born charges with their ground state (10 atoms, 60 k-points, further k-points of its own for the field's response): 47 s on 16 vCPUs (AMD EPYC).", "Together these used 53 vCPU-minutes."]}}